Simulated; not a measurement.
{"formula": "Rh2Ge3Se3", "space_group": "R-3", "property": "Bader charges", "method": {"name": "r²SCAN, with Bader's analysis of the density", "program": "our DFT code", "known_error": "In our tests on over 100 crystals, our DFT code's and VASP's mean charges of an element differed by 0.01 e in the median, and by about 0.3 e at most, in perchlorates, where our DFT code's match a calculation with all the electrons."}, "notes": ["A Bader charge is not an oxidation state: in a salt it's usually smaller, and in an alloy it also counts how the atoms share the space.", "Our own script averages the atoms' charges, and gives any maximum of the density on a bond between two like atoms of a non-metal or metalloid to those atoms."], "structure": {"cell": {"a": 12.125, "c": 14.93}, "sites": [["Rh", "6c", 0, 0, 0.2469], ["Rh", "18f", 0.0011, 0.4973, 0.2491], ["Ge", "18f", 0.0106, 0.174, 0.8391], ["Ge", "18f", 0.0587, 0.6036, 0.106], ["Se", "18f", 0.0242, 0.1866, 0.3338], ["Se", "18f", 0.0509, 0.597, 0.5966]], "relaxed_in": "r²SCAN", "starting_structure": "a calculated one from the Materials Project"}, "values": {"mean_charges_e": {"Rh": -0.21, "Ge": 0.64, "Se": -0.5}, "mean_basin_volumes_Å3": {"Rh": 17.9, "Ge": 17.1, "Se": 23.4}}, "ground_state": {"method": "r²SCAN", "program": "our DFT code", "energy_above_hull_meV_per_atom": 0, "magnetic_order": "none"}, "notes_on_the_results": {"notes": ["The remaining notes are on the crystal's structure and ground state.", "At its size, the gap in r²SCAN is typically 20 to 40% too narrow, by our tests, and can be under half the real one."]}, "run_times": {"this_property": ["Our DFT code, r²SCAN single point with Bader charges (32 atoms, 54 k-points): 29 s on 16 vCPUs (AMD EPYC)."]}}